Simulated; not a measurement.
{"formula": "Hf5Sn3", "space_group": "P6_3/mcm", "property": "relaxed structure and ground state", "method": {"name": "HSEsol", "program": "dft", "in_general": "The crystal is relaxed with density functional theory in a plane-wave PAW code, using HSEsol, a hybrid of PBEsol with a quarter of exact exchange at short range, with spin. DFT starts from a learned potential's guess (PET-MAD or PET-OMat) where that lies near the starting structure, and from the starting structure too where the guess goes far. A few collinear magnetic orders are tried wherever a moment survives, and the relaxation keeps the starting symmetry unless such an order lowers it. All this is at 0 K, for perfectly ordered crystals, without zero-point energy, spin–orbit coupling, a Hubbard U or long-range dispersion forces. Here r²SCAN relaxes each crystal first and searches its magnetic orders. HSEsol then relaxes it again on a coarser k-mesh, and its energy is corrected to the usual mesh by the change that r²SCAN shows between the two. In HSE06, where we tested it, that leaves an error of about 2 meV per atom in an insulator, and up to 20 in a metal. Where both functionals give a crystal no moments and a gap of over 0.15 eV, and r²SCAN shows that the coarser mesh displaces its structure, that is corrected in the same way.", "caveats": ["HSEsol keeps HSE06's screening length, which HSE06's authors chose partly by its agreement with 13 solids' measured band gaps."]}, "notes": ["HSEsol began from r²SCAN's result, and ran on a coarser k-mesh. Its energy is corrected to the usual mesh by the change that r²SCAN shows between the two, which in a metal leaves it uncertain by 5 to 20 meV per atom."], "values": {"volume_Å3_per_atom": 21.31, "density_g_per_cm3": 12.16, "formation_energy_eV_per_atom": -0.515, "band_gap_eV": 0.0, "magnetic_order": "none"}, "structure": {"cell": {"a": 8.343, "c": 5.657}, "sites": [["Hf", "4d", "1/3", "2/3", 0], ["Hf", "6g", 0.2459, 0, 0.25], ["Sn", "6g", 0.6072, 0, 0.25]], "relaxed_in": "HSEsol", "starting_structure": "a measured one from the Crystallography Open Database", "before_relaxation": {"space_group": "P6_3/mcm", "cell": {"a": 8.376, "c": 5.737}, "sites": [["Hf", "4d", "1/3", "2/3", 0], ["Hf", "6g", 0.24, 0, 0.25], ["Sn", "6g", 0.615, 0, 0.25]]}}, "measured": ["Measured at an unlisted temperature: a = 8.376 Å and c = 5.737 Å (Monatshefte für Chemie 91, 1174, 1960; COD 1523285). The relaxed volume is 2.2% smaller. In the measured cell, the relaxed fractional coordinates put every atom within 0.07 Å of its measured place."], "notes_on_the_results": {"notes": ["Relaxed Hf₅Sn₃: space group P6_3/mcm, 16 atoms in the primitive cell, 21.31 Å³ per atom, 12.16 g/cm³", "Neighbours: Hf1 has 8 Hf (2 at 2.83 and 6 at 3.51 Å) and 6 Sn at 2.93 Å. Hf2 has 5 Sn (2 at 2.87, 1 at 3.01 and 2 at 3.08 Å) and 10 Hf (4 at 3.49, 4 at 3.51 and 2 at 3.55 Å). Sn has 9 Hf at 2.87 to 3.08 Å and 2 Sn at 3.35 Å.", "Formation energy: −0.515 eV per atom, from hcp Hf (space group P6_3/mmc) and grey Sn (space group Fd-3m).", "Magnetism: no moments. No lower state with moments came from a search in r²SCAN.", "r²SCAN had relaxed the crystal to 21.82 Å³ per atom.", "Band gap (HSEsol): none, so it is a metal."]}, "run_times": {"this_calculation": ["r²SCAN single point, 7 runs (16 atoms): from 16 s (45 k-points) to 40 s (324 k-points) on 4 vCPUs, summing to 3.4 min.", "r²SCAN relaxation (16 atoms, 175 k-points, 4 steps): 16 s on 16 vCPUs (AMD EPYC).", "HSEsol relaxation (16 atoms, 45 k-points, 5 steps): 5.5 min on 32 vCPUs (Intel Xeon).", "Together these used 3.2 vCPU-hours."]}}